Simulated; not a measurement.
{"formula": "C22H20N4O6", "space_group": "P-1", "property": "effective masses", "method": {"name": "r²SCAN+rVV10 without spin–orbit coupling or phonons, as the bare bands' conductivity masses, averaged over each edge's carriers at 300 K", "program": "The DFT code and BoltzTraP2 26.3.1"}, "notes": ["A carrier's mass is the harmonic mean over directions.", "The distance to the next band is the least at one k-point, among the states within 0.1 eV of the edge.", "A density-of-states mass gives the effective density of states at 300 K, and can lie under the conductivity mass where a band isn't parabolic.", "Values are capped at 50 mₑ. A heavier mass is only rough, and the interpolation's noise can make it far too light.", "Coordinates of k are in the reciprocal axes of the conventional cell.", "The remaining notes are on the crystal's structure and ground state.", "In a crystal of molecules, the gap in r²SCAN+rVV10 was typically 35 to 45% narrower than by G₀W₀ in our tests."], "caution": "Some of these results are doubtful; see the notes after them.", "structure": {"cell": {"a": 5.176, "b": 7.214, "c": 13.807, "alpha": 91.84, "beta": 81.13, "gamma": 74.37}, "sites": [["C", "2i", 0.0203, 0.4775, 0.0457], ["C", "2i", 0.0575, 0.4359, 0.1283], ["C", "2i", 0.0664, 0.8777, 0.2559], ["C", "2i", 0.0759, 0.8084, 0.3574], ["C", "2i", 0.0899, 0.3855, 0.2245], ["C", "2i", 0.0974, 0.6212, 0.6059], ["C", "2i", 0.1318, 0.5584, 0.6979], ["C", "2i", 0.3401, 0.2745, 0.2453], ["C", "2i", 0.3394, 0.8099, 0.1884], ["C", "2i", 0.3532, 0.2181, 0.3397], ["C", "2i", 0.469, 0.0444, 0.952], ["H", "2i", -0.0072, 0.0354, 0.2623], ["H", "2i", 0.0874, 0.172, 0.7751], ["H", "2i", 0.1475, 0.1796, 0.515], ["H", "2i", 0.1556, 0.9153, 0.0648], ["H", "2i", 0.2639, 0.5839, 0.5441], ["H", "2i", 0.3288, 0.4686, 0.7078], ["H", "2i", 0.4019, 0.6523, 0.1761], ["H", "2i", 0.4963, 0.8508, 0.2214], ["H", "2i", 0.4605, 0.8729, 0.6413], ["H", "2i", 0.5184, 0.2291, 0.1884], ["O", "2i", 0.1567, 0.1201, 0.5825], ["O", "2i", 0.2517, 0.0534, 0.9235], ["O", "2i", 0.2765, 0.6969, 0.3801], ["N", "2i", 0.1385, 0.2667, 0.4124], ["N", "2i", 0.3274, 0.8956, 0.0952]], "relaxed_in": "r²SCAN+rVV10", "starting_structure": "a measured one from the Crystallography Open Database"}, "values": {"electron_mass_mₑ": 3.3, "electron_masses_by_direction_mₑ": {"at 3° from a": 2.0, "at 13° from c": 3.8, "at 10° from the normal to the ac plane": 6.6}, "electron_density_of_states_mass_mₑ": 2.8, "effective_density_of_conduction_states_at_300_K_per_cm3": 1.2e+20, "conduction_bottom_at": "zone-boundary point k = (0.5, 0, 0)", "distance_to_the_next_conduction_band_eV": 1.14, "hole_mass_mₑ": 39, "hole_masses_by_direction_mₑ": {"at 10° from [1−10]": 22, "at 9° from the normal to the ab plane": 42, "at 14° from [110]": "over 50"}, "hole_density_of_states_mass_mₑ": 16, "effective_density_of_valence_states_at_300_K_per_cm3": 1.6e+21, "valence_top_at": "near k = (0.29, 0.25, −0.29)", "distance_to_the_next_valence_band_eV": 0.02}, "ground_state": {"method": "r²SCAN+rVV10", "program": "dft", "energy_above_hull_meV_per_atom": 252, "magnetic_order": "none"}, "notes_on_the_results": {"notes": ["Holes, whose edge lies at a point near k = (0.29, 0.25, −0.29): 22.1 mₑ at 10° from [1−10], 42.5 at 9° from the normal to the ab plane and 110 at 14° from [110], with a harmonic mean of 38.7. Their density-of-states mass, with all bands and valleys, is 16.1 mₑ. At the edge's own wavevector, the next band lies 0.20 eV lower. Among the states within 0.1 eV of the edge, that vertical distance falls to about 0.02 eV.", "HSE06 puts the valence top at zone-boundary point k = (0, 0.5, −0.5), so the holes' masses may differ from these.", "The remaining notes are on the crystal's structure and ground state.", "Its volume ends 9% smaller and its cell's b ends 7% shorter than in the measured structure from which it began. The calculation leaves out thermal and zero-point expansion."], "on_the_method": {"known_error": "We have no test on crystals of molecules or on bands as narrow as its electrons' and holes', whose masses depend strongly on the functional, and whose real carriers often hop as small polarons."}}, "run_times": {"this_property": ["r²SCAN+rVV10 single point with band energies, 6 runs (52 atoms, 24 k-points): from 15 s (bands at 1 k-point) to 2.5 min (bands at 320 k-points) on 16 vCPUs, summing to 4.5 min.", "BoltzTraP2, band interpolation and Boltzmann transport (52 atoms, 6 bands, 283 irreducible k-points): 4 s on 4 vCPUs (AMD EPYC).", "Together these used 72 vCPU-minutes."]}}